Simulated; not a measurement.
{"material": "amorphous SiO₂/largely crystalline HfO₂ with an oxide layer of 50% Ge and 50% V, at 3.6×10¹⁴ cations/cm²", "family": "thinner and thicker dipole layers between amorphous silica and largely crystalline hafnia", "design": {"dopant": "V", "codopant": "Ge", "share": 50, "cations": 4}, "added_cations_1e14_per_cm2": {"Ge": 1.81, "V": 1.81}, "method": "Learned potentials made this structure. NEP89 quenched the two films, and PET-MAD relaxed them, and then, with every mass set to 25 u, melted the middle of the stack at 5000 K, held it at 3200 K for 4.5 ps, cooled it to 1400 K in 9 ps and then to 100 K, and relaxed it. r²SCAN at 500 eV (PAW, Γ point, dipole correction) then relaxed it for up to 12 steps, towards 0.12 eV/Å. Atoms tagged 0 stayed where the potentials put them, and those tagged 2 moved as one body. The undoped stacks' and crystalline oxides' values were calculated beforehand in the DFT code, with the same PAW files. A threshold shift is the vacuum step of a blank, which is the same stack with a layer of HfO₂, less this stack's. The blank's layer has as many cations as this one. What HSE06 adds to the blank is taken from a blank with eight. No cell was tested for whether bonds still join the silica to the hafnia.", "check_against_measurements": "At this dose the method failed its check. With La, Al and Y, mean shifts from the blank were 0.165 V off, where predicting no shift gives 0.166, though the three came out in the measured order. From the stack with no layer, which wasn't the check's zero, they were 0.05 V off. The measured values were interpolated or scaled from other doses, and the other elements and quantities are unchecked at this one. No measured shift was compared for Ge. No measured shift was compared for V.", "limits": "There is no silicon channel, gate metal or fixed charge, and the layer was put at the interface by hand. The potentials have no explicit long-range electrostatics. PET-MAD's energies favour large dipoles more than r²SCAN's do, so it probably exaggerates differences between layers. The slab's free faces can set its gap. The melt's height is fixed by an assumed volume for each oxide, which the added thickness mostly repeats.", "note": "This is one small glass. Its step scatters from glass to glass by 0.6 to 1.2 V, depending on the layer, so only the mean of many is a prediction. A state's shares are as the DFT code divides it among the atoms, and another division would give other shares.", "zero_of_the_shifts": "The blank only adds HfO₂ to HfO₂, which should shift nothing, yet its vacuum step lies 0.21 ± 0.05 V from that of the stack with no layer, for an unknown cause. So the zero of these shifts is unsure by about that much, and those from the blank were mostly more negative than the measured ones. This layer's mean shift is negative from the blank and positive from the stack with no layer, so the calculation doesn't show which way it moves a threshold.", "threshold_shift_of_all_cells_V": {"mean": -0.14, "standard_error": 0.072, "cells": 121, "mean_from_the_stack_with_no_layer": 0.063}, "r2SCAN": {"vacuum_step_hafnia_less_silica_eV": -1.133, "slab_gap_eV": 2.664, "highest_filled_state_shares": {"O": 0.95, "Si": 0.0, "Hf": 0.05, "V": 0.0, "Ge": 0.0}, "lowest_empty_state_shares": {"O": 0.29, "Si": 0.01, "Hf": 0.04, "V": 0.66, "Ge": 0.0}, "threshold_shift_V": -0.269, "largest_force_left_eV_per_angstrom": 0.092, "dopants": {"Ge": {"effective_coordination_number": 3.97, "oxygen_bond_angstrom": 1.754, "share_of_its_oxygens_on_Si": 0.62, "share_of_its_oxygens_on_Hf": 0.5}, "V": {"effective_coordination_number": 3.89, "oxygen_bond_angstrom": 1.706, "share_of_its_oxygens_on_Si": 0.12, "share_of_its_oxygens_on_Hf": 0.88}}, "Si_O_Si_bridges": 43, "oxygens_on_one_Si": 10, "O_O_bonds": 0}, "structure_from_the_learned_potentials": {"cell_angstrom": [10.5, 10.5, 28.0], "elements": "O O O Si O Si Si Si Si O O O Si O O Si O O Si O Si O O Si O Si O Si O Si O O O O O Si O O Si O Si O O O O O O Si O O O O O O O Si O Si Si Si Si O Si O O O O O Si O O O O Hf O Hf Hf O O O O O O O O O Hf Hf O O O Hf O Hf O O O O Hf O Hf O O O Hf O Hf Hf O O O O Hf Hf Hf O Hf Hf O Hf O O O Hf Hf Hf O O O Hf O Hf O O O O O O O O Hf O O O V O Ge O O O O O V O O Ge O", "tags": "1010011110010111110000110000100011111101010100100001000111101011010101002212212212222111212111222221221121112122122111121111221212211121211112221111111111111", "positions_angstrom": [[2.404, 5.184, 10.314], [8.64, 5.703, 7.491], [2.112, 9.76, 9.107], [5.654, 4.928, 6.681], [6.681, 10.021, 8.791], [5.341, 0.343, 8.569], [0.642, 3.941, 12.84], [2.619, 5.917, 11.726], [1.39, 4.694, 9.139], [6.353, 4.644, 8.128], [8.553, 8.902, 7.373], [0.992, 2.5, 12.233], [1.719, 0.686, 8.472], [8.915, 2.081, 10.93], [8.189, 7.654, 12.937], [9.106, 0.449, 10.906], [4.396, 9.704, 7.873], [0.073, 0.186, 11.563], [2.967, 1.622, 5.903], [2.766, 3.223, 5.592], [8.082, 9.222, 8.87], [2.188, 3.916, 7.961], [8.329, 8.064, 10.0], [1.324, 1.196, 11.347], [8.873, 7.211, 5.344], [7.969, 4.474, 8.338], [9.904, 9.843, 5.332], [2.728, 4.519, 6.546], [0.181, 4.029, 14.388], [0.227, 0.651, 5.873], [0.451, 7.987, 6.714], [4.494, 1.259, 5.41], [9.843, 4.42, 11.983], [9.084, 10.428, 9.389], [8.21, 4.413, 9.916], [3.343, 8.798, 8.705], [1.488, 1.599, 9.783], [6.288, 7.786, 11.268], [8.563, 2.838, 5.95], [2.649, 0.538, 11.925], [8.208, 5.837, 5.92], [4.737, 0.773, 10.018], [2.876, 1.287, 7.497], [0.539, 6.909, 14.377], [8.455, 3.114, 7.564], [5.592, 3.574, 5.816], [2.026, 4.815, 12.799], [9.53, 8.482, 6.16], [0.432, 0.506, 7.489], [6.58, 5.996, 5.873], [1.726, 0.815, 5.211], [1.821, 7.288, 12.103], [4.114, 5.325, 6.807], [0.811, 6.047, 8.5], [7.326, 1.817, 5.535], [7.756, 8.37, 11.528], [4.561, 9.31, 12.29], [1.799, 7.625, 13.706], [4.721, 7.927, 11.43], [1.43, 6.865, 7.248], [9.408, 3.612, 10.643], [1.761, 5.754, 6.097], [7.354, 7.742, 14.365], [0.173, 3.774, 9.643], [8.563, 4.352, 5.265], [4.156, 6.45, 11.921], [5.712, 1.647, 7.649], [4.03, 8.163, 10.0], [5.797, 2.002, 6.078], [8.009, 10.005, 11.704], [2.737, 7.598, 7.878], [9.898, 2.016, 5.569], [8.25, 3.076, 20.976], [9.724, 10.075, 22.36], [1.964, 9.17, 13.966], [9.725, 3.076, 22.36], [1.886, 8.325, 21.257], [7.011, 8.629, 19.201], [0.519, 4.824, 22.728], [2.999, 6.575, 20.972], [9.786, 4.679, 18.836], [5.72, 6.577, 20.779], [8.578, 1.327, 22.789], [3.327, 4.826, 22.787], [8.248, 6.579, 20.976], [2.853, 1.965, 14.271], [8.05, 3.205, 18.521], [0.52, 6.557, 18.649], [0.519, 8.326, 22.731], [4.854, 4.533, 14.311], [5.719, 10.076, 20.779], [5.421, 9.844, 18.721], [4.371, 4.342, 18.663], [8.325, 6.035, 17.407], [0.473, 3.075, 20.772], [5.768, 1.325, 22.736], [3.002, 3.076, 20.972], [8.579, 8.328, 22.789], [4.473, 3.074, 22.363], [4.512, 1.141, 18.622], [7.137, 1.327, 21.264], [3.326, 1.326, 22.786], [4.29, 8.31, 18.533], [8.406, 4.113, 16.622], [7.138, 4.826, 21.262], [9.238, 7.584, 18.509], [3.911, 6.31, 18.28], [1.55, 10.109, 18.366], [0.47, 10.074, 20.773], [7.269, 5.019, 18.955], [0.471, 6.576, 20.774], [8.58, 4.828, 22.788], [1.907, 0.383, 14.915], [7.135, 8.327, 21.266], [1.888, 4.824, 21.257], [0.166, 1.131, 15.102], [1.256, 5.537, 15.631], [4.639, 2.553, 14.454], [10.273, 6.101, 16.748], [4.47, 10.075, 22.363], [1.635, 8.233, 19.141], [8.075, 1.54, 15.388], [1.856, 4.961, 19.188], [9.822, 2.751, 15.839], [1.887, 1.326, 21.256], [9.724, 6.576, 22.36], [2.241, 6.416, 17.213], [5.768, 4.825, 22.733], [1.068, 3.666, 16.669], [4.471, 6.574, 22.363], [5.723, 3.075, 20.778], [8.555, 9.839, 18.712], [5.802, 7.276, 14.086], [10.243, 10.014, 17.751], [3.326, 8.326, 22.785], [6.349, 2.777, 17.508], [0.519, 1.326, 22.728], [9.729, 2.21, 17.824], [3.974, 2.844, 16.468], [1.694, 1.459, 19.125], [0.804, 3.278, 18.632], [2.998, 10.076, 20.973], [8.247, 10.077, 20.976], [5.767, 8.326, 22.738], [7.022, 0.269, 15.591], [2.991, 6.685, 14.559], [4.708, 6.167, 14.871], [4.936, 6.239, 16.606], [2.482, 10.32, 16.686], [5.477, 0.828, 15.294], [7.832, 6.986, 15.699], [7.373, 9.376, 14.618], [4.732, 2.8, 17.95], [7.024, 10.105, 17.238], [5.137, 1.694, 12.681], [4.382, 0.475, 11.72], [7.651, 1.165, 19.203]]}, "structure_after_r2SCAN": {"cell_angstrom": [10.5, 10.5, 28.0], "elements": "O O O Si O Si Si Si Si O O O Si O O Si O O Si O Si O O Si O Si O Si O Si O O O O O Si O O Si O Si O O O O O O Si O O O O O O O Si O Si Si Si Si O Si O O O O O Si O O O O Hf O Hf Hf O O O O O O O O O Hf Hf O O O Hf O Hf O O O O Hf O Hf O O O Hf O Hf Hf O O O O Hf Hf Hf O Hf Hf O Hf O O O Hf Hf Hf O O O Hf O Hf O O O O O O O O Hf O O O V O Ge O O O O O V O O Ge O", "tags": "1010011110010111110000110000100011111101010100100001000111101011010101002212212212222111212111222221221121112122122111121111221212211121211112221111111111111", "positions_angstrom": [[2.428, 5.217, 10.296], [8.64, 5.703, 7.491], [2.114, 9.761, 9.104], [5.654, 4.928, 6.681], [6.681, 10.021, 8.791], [5.342, 0.344, 8.568], [0.662, 3.928, 12.867], [2.622, 5.93, 11.722], [1.404, 4.704, 9.144], [6.353, 4.644, 8.128], [8.553, 8.902, 7.373], [1.004, 2.481, 12.266], [1.719, 0.686, 8.472], [8.919, 2.089, 10.934], [8.162, 7.692, 12.969], [9.104, 0.456, 10.907], [4.398, 9.702, 7.871], [0.066, 0.184, 11.568], [2.967, 1.622, 5.903], [2.766, 3.223, 5.592], [8.082, 9.222, 8.87], [2.188, 3.916, 7.961], [8.333, 8.077, 10.016], [1.323, 1.188, 11.355], [8.873, 7.211, 5.344], [7.969, 4.474, 8.338], [9.904, 9.843, 5.332], [2.728, 4.519, 6.546], [0.236, 4.019, 14.429], [0.227, 0.651, 5.873], [0.451, 7.987, 6.714], [4.494, 1.259, 5.41], [9.848, 4.398, 12.021], [9.08, 10.432, 9.391], [8.229, 4.419, 9.915], [3.344, 8.799, 8.705], [1.471, 1.592, 9.786], [6.289, 7.784, 11.267], [8.563, 2.838, 5.95], [2.657, 0.526, 11.902], [8.208, 5.837, 5.92], [4.74, 0.784, 10.014], [2.876, 1.287, 7.497], [0.512, 6.899, 14.361], [8.455, 3.114, 7.564], [5.592, 3.574, 5.816], [2.038, 4.808, 12.772], [9.53, 8.482, 6.16], [0.432, 0.506, 7.489], [6.58, 5.996, 5.873], [1.726, 0.815, 5.211], [1.804, 7.289, 12.102], [4.114, 5.325, 6.807], [0.811, 6.047, 8.5], [7.326, 1.817, 5.535], [7.746, 8.389, 11.54], [4.581, 9.326, 12.294], [1.771, 7.627, 13.704], [4.722, 7.943, 11.433], [1.43, 6.865, 7.248], [9.419, 3.619, 10.659], [1.761, 5.754, 6.097], [7.34, 7.79, 14.405], [0.197, 3.79, 9.677], [8.563, 4.352, 5.265], [4.149, 6.478, 11.935], [5.712, 1.647, 7.649], [4.029, 8.178, 10.005], [5.797, 2.002, 6.078], [7.994, 10.025, 11.704], [2.737, 7.598, 7.878], [9.898, 2.016, 5.569], [8.401, 3.162, 21.057], [9.874, 10.161, 22.442], [1.927, 9.171, 13.994], [9.876, 3.161, 22.442], [2.037, 8.411, 21.339], [7.128, 8.707, 19.278], [0.67, 4.909, 22.81], [3.15, 6.661, 21.054], [9.952, 4.77, 18.943], [5.871, 6.663, 20.86], [8.729, 1.412, 22.87], [3.478, 4.911, 22.868], [8.399, 6.664, 21.058], [2.878, 1.943, 14.316], [8.174, 3.293, 18.598], [0.58, 6.65, 18.721], [0.67, 8.412, 22.813], [4.834, 4.57, 14.318], [5.87, 10.161, 20.861], [5.498, 9.844, 18.811], [4.464, 4.344, 18.671], [8.378, 6.129, 17.455], [0.624, 3.16, 20.854], [5.918, 1.411, 22.817], [3.152, 3.161, 21.054], [8.73, 8.413, 22.871], [4.624, 3.16, 22.444], [4.632, 1.167, 18.684], [7.287, 1.412, 21.346], [3.477, 1.412, 22.867], [4.394, 8.293, 18.615], [8.525, 4.188, 16.72], [7.289, 4.912, 21.344], [9.319, 7.673, 18.56], [3.877, 6.312, 18.333], [1.654, 10.183, 18.468], [0.621, 10.16, 20.855], [7.394, 5.098, 19.024], [0.622, 6.662, 20.855], [8.73, 4.914, 22.87], [1.953, 0.357, 14.996], [7.285, 8.413, 21.347], [2.039, 4.91, 21.339], [0.244, 1.134, 15.264], [1.252, 5.607, 15.684], [4.647, 2.58, 14.444], [10.297, 6.189, 16.808], [4.621, 10.161, 22.445], [1.749, 8.3, 19.22], [8.17, 1.592, 15.456], [2.04, 5.081, 19.242], [9.917, 2.785, 15.926], [2.038, 1.412, 21.338], [9.875, 6.662, 22.442], [2.236, 6.516, 17.237], [5.919, 4.91, 22.814], [1.159, 3.767, 16.73], [4.622, 6.66, 22.444], [5.873, 3.16, 20.86], [8.64, 9.94, 18.78], [5.783, 7.335, 14.142], [10.352, 10.1, 17.861], [3.477, 8.411, 22.866], [6.482, 2.801, 17.594], [0.669, 1.412, 22.81], [9.87, 2.301, 17.92], [4.105, 2.818, 16.488], [1.838, 1.551, 19.193], [0.948, 3.373, 18.705], [3.149, 10.162, 21.055], [8.398, 10.162, 21.058], [5.917, 8.411, 22.82], [7.089, 0.334, 15.651], [2.971, 6.71, 14.565], [4.687, 6.198, 14.895], [4.874, 6.248, 16.631], [2.561, 10.335, 16.766], [5.561, 0.892, 15.295], [7.821, 7.02, 15.733], [7.403, 9.419, 14.693], [4.85, 2.808, 17.98], [7.077, 10.205, 17.309], [5.142, 1.707, 12.675], [4.389, 0.488, 11.716], [7.808, 1.26, 19.287]]}, "run_times": ["melt and quench of 2 cells with the learned potential PET-MAD, 64 runs (157 atoms): 1,964 to 4,456 s each on 4 vCPUs (AMD EPYC, Intel Xeon).", "r²SCAN relaxation, 128 runs (157 atoms): 90 to 927 s each on 16 vCPUs (AMD EPYC, Intel Xeon).", "HSE06 single point, 4 runs (157 atoms): 409 to 701 s each on 16 vCPUs (AMD EPYC)."]}